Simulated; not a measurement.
{"formula": "SrCl2", "space_group": "Fm-3m", "property": "the electronic and static permittivities, Born charges and optical vibrations at Γ", "method": {"name": "the dielectric response, starting from the crystal as relaxed in r²SCAN+D4", "program": "our DFT code", "run_in": "r²SCAN+D4", "as_run": ["Our DFT code calculated the response to a field by perturbation theory in r²SCAN, and the vibrations at Γ from displacements in r²SCAN+D4, for the relaxed crystal."], "by_quantity": ["birefringence: r²SCAN, of the electrons alone, at long wavelengths; in size", "electronic permittivity: r²SCAN", "refractive index: r²SCAN, of the electrons alone, at long wavelengths"], "in_general": "Perturbation theory gives the electronic permittivity and, except in most magnets, the Born charges. Where it can't take the ground state's functional, another stands in. Harmonic vibrations give the ions' part. Against measurements, r²SCAN's electronic permittivity was typically 5% off (HSE06's 2%), at worst 31% high or 66% low, and the top frequency 3%. Across 120 crystals, r²SCAN's static permittivity was typically 4% off below 20, and 21% above. Our DFT code gives the electrons' response and force constants. A repeat uses VASP. Our own scripts take slopes where runs give only forces or Berry phases, impose symmetry and sum rules, find the modes, and apply Gonze and Lee's formulas."}, "notes": ["Our DFT code calculated the response to a field by perturbation theory in r²SCAN, and the vibrations at Γ from displacements in r²SCAN+D4, for the relaxed crystal."], "values": {"electronic_permittivity": "2.78 (in r²SCAN)", "static_permittivity": 7.1, "refractive_index": "1.668 (in r²SCAN)", "birefringence": "0 (in r²SCAN)", "lowest_optical_vibration_at_Γ_in_cm⁻¹": 144, "highest_vibration_at_Γ_without_the_longitudinal_shift_in_cm⁻¹": 187, "highest_vibration_at_Γ_with_the_longitudinal_shift_in_cm⁻¹": 230}, "structure": {"cell": {"a": 6.969}, "sites": [["Sr", "4a", 0, 0, 0], ["Cl", "8c", 0.25, 0.25, 0.25]], "relaxed_in": "r²SCAN+D4", "starting_structure": "a measured one from the Crystallography Open Database"}, "notes_on_the_results": {"notes": ["Electronic permittivity ε∞, with the ions held: 2.78. Well below the gap and above the vibrations, the mean gives a refractive index of 1.668.", "Born charges in e, as means over directions: Sr +2.46, Cl −1.23.", "Static permittivity, with the ions free and the cell held: 7.14. The ions' part comes from the vibration at 144 cm⁻¹, whose kinetic energy is 55% Cl and 45% Sr.", "Optical vibrations at Γ, without the longitudinal shift, in cm⁻¹: 144* (×3), 187 (×3). Those marked * are infrared-active. The lowest one's kinetic energy is 55% Cl and 45% Sr, and the highest one's 100% Cl. With the field that a long polar wave brings, the highest frequency in any direction is 230 cm⁻¹, and that vibration's kinetic energy is 55% Cl and 45% Sr."]}, "run_times": {"this_calculation": ["Our DFT code, r²SCAN+D4 finite-difference Γ-point phonons with their ground state (3 atoms, 5×5×5 k-mesh): 5 s on 4 vCPUs (AMD EPYC).", "Our DFT code, r²SCAN DFPT permittivity and Born charges with their ground state (3 atoms, 5×5×5 k-mesh): 8 s on 4 vCPUs (Intel Xeon).", "Together these used 52 vCPU-seconds."]}}